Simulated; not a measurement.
{"formula": "Y2AgGe2", "space_group": "C2/m", "property": "Bader charges", "method": {"name": "r²SCAN, with Bader's analysis of the density", "program": "our DFT code", "known_error": "In our tests on over 100 crystals, our DFT code's and VASP's mean charges of an element differed by 0.01 e in the median, and by about 0.3 e at most, in perchlorates, where our DFT code's match a calculation with all the electrons."}, "notes": ["Sites are numbered by element in the order of the structure's list, and are given only where an element's atoms differ by 0.05 e or more.", "A Bader charge is not an oxidation state: in a salt it's usually smaller, and in an alloy it also counts how the atoms share the space.", "Our own script averages the atoms' charges, and gives any maximum of the density on a bond between two like atoms of a non-metal or metalloid to those atoms.", "Electrons between the atoms, as in an electride, count as an atom's unless the density has a maximum there."], "caution": "The crystal's structure or ground state is in some doubt; see the notes after the results.", "values": {"mean_charges_e": {"Y": 1.57, "Ag": -0.6, "Ge": -1.27}, "charges_of_unlike_sites_e": {"Y1": 1.61, "Y2": 1.53, "Ge1": -0.92, "Ge2": -1.61}, "mean_basin_volumes_Å3": {"Y": 17.2, "Ag": 21.8, "Ge": 25.9}}, "structure": {"cell": {"a": 10.98, "b": 4.313, "c": 10.334, "beta": 117.99}, "sites": [["Y", "4i", 0.0014, 0, 0.179], ["Y", "4i", 0.1875, 0, 0.6015], ["Ag", "4i", 0.2809, 0, 0.1398], ["Ge", "4i", 0.3692, 0, 0.9263], ["Ge", "4i", 0.4737, 0, 0.611]], "relaxed_in": "r²SCAN", "starting_structure": "a calculated one from the Alexandria database"}, "ground_state": {"method": "r²SCAN", "program": "our DFT code", "energy_above_hull_meV_per_atom": 69, "magnetic_order": "ferromagnetic", "kind_of_order_is_decided_in_this_method": false}, "notes_on_the_results": {"notes": ["The remaining notes are on the crystal's structure and ground state.", "The magnetic order is undecided, since a rougher run with opposed spins, which are slight within the atomic spheres, ended near or below parallel spins and wasn't followed up. DFT often gives a metal weak moments that the real one lacks, so this one's may not be real."]}, "run_times": {"this_property": ["Our DFT code, r²SCAN single point with Bader charges (10 atoms, 480 k-points, spin-polarised): 74 s on 16 vCPUs (Intel Xeon)."]}}